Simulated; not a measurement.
{"material": "amorphous SiO₂/largely crystalline HfO₂ with an oxide layer of 50% Ba and 50% W", "family": "dipole layers between amorphous silica and largely crystalline hafnia", "design": {"dopant": "Ba", "codopant": "W", "share": 50}, "added_cations_1e14_per_cm2": {"Ba": 3.63, "W": 3.63}, "method": "Learned potentials made this structure. NEP89 quenched the two films, and PET-MAD relaxed them, and then, with every mass set to 25 u, melted the middle of the stack at 5000 K, held it at 3200 K for 4.5 ps, cooled it to 1400 K in 9 ps and then to 100 K, and relaxed it. r²SCAN at 500 eV (PAW, Γ point, dipole correction) then relaxed it for up to 12 steps, towards 0.12 eV/Å. Atoms tagged 0 stayed where the potentials put them, and those tagged 2 moved as one body. The undoped stacks' and crystalline oxides' values were calculated beforehand in the DFT code, with the same PAW files. A threshold shift is the vacuum step of a blank, which is the same stack with a layer of HfO₂, less this stack's.", "check_against_measurements": "This method missed its check: for six elements, differences between mean shifts were 0.32 V off, where 0.25 was allowed and predicting no change gives 0.44. That supports a large change's direction, and not its size. The other quantities are unchecked. No measured shift was compared for Ba. No measured shift was compared for W.", "limits": "There is no silicon channel, gate metal or fixed charge, and the layer was put at the interface by hand. The potentials have no explicit long-range electrostatics. PET-MAD's energies favour large dipoles more than r²SCAN's do, so it probably exaggerates differences between layers. The slab's free faces can set its gap. The melt's height is fixed by an assumed volume for each oxide, which the added thickness mostly repeats.", "note": "This is one small glass. Its step scatters from glass to glass by 0.6 to 1.2 V, depending on the layer, so only the mean of many is a prediction. A state's shares are as the DFT code divides it among the atoms, and another division would give other shares.", "zero_of_the_shifts": "The blank only adds HfO₂ to HfO₂, which should shift nothing, yet its vacuum step lies 0.26 ± 0.05 V from that of the stack with no layer, for an unknown cause. So the zero of these shifts is unsure by about that much, and those from the blank were mostly more negative than the measured ones.", "threshold_shift_of_all_cells_V": {"mean": -0.804, "standard_error": 0.086, "cells": 128, "mean_from_the_stack_with_no_layer": -0.54}, "r2SCAN": {"vacuum_step_hafnia_less_silica_eV": -1.163, "slab_gap_eV": 3.116, "highest_filled_state_shares": {"O": 0.94, "Si": 0.05, "Hf": 0.0, "Ba": 0.01, "W": 0.0}, "lowest_empty_state_shares": {"O": 0.4, "Si": 0.0, "Hf": 0.05, "Ba": 0.01, "W": 0.54}, "threshold_shift_V": 0.018, "largest_force_left_eV_per_angstrom": 0.752, "dopants": {"Ba": {"effective_coordination_number": 6.34, "oxygen_bond_angstrom": 2.767, "share_of_its_oxygens_on_Si": 0.54, "share_of_its_oxygens_on_Hf": 0.54}, "W": {"effective_coordination_number": 4.68, "oxygen_bond_angstrom": 1.855, "share_of_its_oxygens_on_Si": 0.0, "share_of_its_oxygens_on_Hf": 0.75}}, "Si_O_Si_bridges": 44, "oxygens_on_one_Si": 8, "O_O_bonds": 0}, "structure_from_the_learned_potentials": {"cell_angstrom": [10.5, 10.5, 30.0], "elements": "O O O O O O O O O Si O O Si Si O Si Si Si O O O O O O O Si O O O O O Si O O O O O O O O O O Si Si Si O Si O O O Si O O O Si Si O O Si Si Si O Si O Si Si O O Si O Si Si O Hf O O Hf Hf Hf O O Hf Hf O O O O Hf O O O O Hf Hf Hf Hf Hf O O O O Hf Hf O O O Hf O Hf O O O Hf Hf O O Hf O O Hf O Hf O O O Hf Hf O O O O O O Hf O O O O O O O O O O O O Ba O Ba O O W O O W O O O W Ba O Ba O O O O W O", "tags": "011011101101010001010010001001110010000111001101111111010001000001001111211122121221111211221111112221122222122211212222221212211111221222121111111111111111111111111111", "positions_angstrom": [[2.528, 2.356, 7.683], [2.585, 8.026, 10.823], [6.356, 0.146, 10.264], [9.384, 2.866, 5.41], [1.027, 2.328, 10.044], [0.852, 6.322, 11.571], [6.757, 9.385, 12.722], [5.701, 1.542, 8.068], [4.162, 1.61, 10.403], [2.511, 8.637, 9.341], [9.777, 0.232, 5.68], [10.139, 8.093, 10.037], [1.121, 2.605, 8.457], [5.87, 9.594, 11.396], [4.651, 5.591, 5.14], [5.046, 5.304, 8.295], [5.757, 1.38, 6.455], [10.337, 9.594, 9.484], [10.267, 6.33, 7.496], [8.166, 4.675, 13.276], [6.161, 8.542, 7.798], [0.676, 4.146, 8.3], [1.627, 8.466, 13.28], [8.3, 8.687, 6.128], [2.06, 7.514, 8.281], [2.782, 2.344, 6.064], [4.376, 10.009, 11.918], [6.246, 7.569, 5.355], [6.214, 5.723, 7.263], [8.834, 6.886, 11.908], [1.425, 9.828, 9.181], [9.96, 6.688, 10.784], [2.756, 3.814, 5.376], [6.211, 10.37, 5.981], [6.613, 2.6, 10.542], [10.495, 1.789, 7.615], [9.468, 9.701, 8.134], [2.093, 6.323, 5.971], [4.251, 1.66, 5.842], [3.979, 9.19, 8.97], [10.02, 0.191, 10.622], [5.922, 8.222, 10.537], [6.706, 8.83, 6.301], [8.045, 3.649, 5.997], [2.021, 7.354, 12.185], [4.874, 4.228, 11.99], [3.29, 5.213, 5.959], [6.552, 6.735, 13.179], [1.98, 0.785, 11.763], [4.687, 6.677, 9.047], [3.624, 0.961, 11.857], [5.263, 4.168, 9.35], [3.037, 6.447, 13.08], [7.058, 5.224, 10.985], [1.117, 7.121, 7.01], [5.936, 4.061, 10.836], [1.428, 1.684, 5.416], [7.371, 4.934, 5.168], [9.78, 4.975, 8.262], [0.522, 1.3, 11.254], [6.162, 5.963, 5.657], [6.855, 2.518, 6.02], [9.676, 9.382, 6.564], [8.59, 4.231, 7.436], [10.389, 1.69, 5.984], [5.254, 8.174, 9.065], [3.717, 4.89, 7.489], [0.492, 8.458, 6.318], [7.655, 5.882, 12.334], [9.515, 5.476, 9.787], [5.677, 1.52, 9.728], [6.534, 8.24, 13.905], [3.578, 9.032, 24.86], [1.851, 0.5, 16.948], [0.088, 0.308, 21.181], [2.764, 9.764, 15.711], [1.828, 2.632, 24.429], [1.829, 7.881, 24.427], [8.921, 2.932, 13.788], [7.08, 6.591, 24.796], [7.51, 2.67, 17.508], [3.578, 5.217, 23.329], [5.329, 7.88, 24.428], [5.291, 0.127, 19.3], [7.398, 2.599, 20.846], [2.18, 2.988, 19.865], [9.666, 2.478, 19.636], [0.082, 10.467, 23.329], [8.228, 0.289, 18.893], [9.616, 2.81, 15.767], [0.076, 3.782, 24.853], [5.327, 9.347, 23.04], [1.796, 1.283, 20.649], [5.575, 1.554, 20.73], [5.421, 6.206, 20.586], [3.616, 9.286, 19.671], [3.497, 3.379, 18.317], [7.045, 10.479, 21.171], [0.079, 6.593, 24.796], [3.58, 1.342, 24.802], [1.829, 4.096, 23.038], [2.999, 8.031, 14.718], [9.362, 1.751, 17.639], [8.831, 9.351, 23.036], [1.831, 1.369, 22.848], [8.832, 6.622, 22.842], [8.828, 2.63, 24.422], [0.08, 9.034, 24.854], [8.758, 1.043, 20.744], [7.076, 3.78, 24.849], [5.325, 1.368, 22.842], [7.08, 1.341, 24.793], [8.776, 4.282, 20.509], [1.874, 6.072, 20.452], [5.328, 6.619, 22.844], [5.149, 3.864, 17.014], [5.327, 2.63, 24.423], [8.828, 4.099, 23.035], [8.834, 1.371, 22.84], [0.078, 5.216, 23.327], [1.831, 6.618, 22.844], [7.079, 10.464, 23.327], [6.596, 9.123, 17.471], [3.579, 3.783, 24.855], [8.419, 4.815, 18.713], [7.078, 5.216, 23.327], [3.579, 10.465, 23.333], [0.062, 5.156, 21.098], [3.436, 1.699, 17.28], [3.748, 6.478, 16.003], [3.675, 5.392, 21.216], [1.025, 6.572, 18.611], [1.832, 9.345, 23.036], [8.83, 7.883, 24.424], [1.356, 7.302, 16.077], [3.578, 6.591, 24.799], [0.079, 1.341, 24.799], [5.326, 4.097, 23.033], [2.597, 7.905, 20.584], [7.079, 9.032, 24.853], [7.11, 5.313, 21.207], [10.212, 2.135, 12.372], [3.213, 5.479, 18.755], [1.826, 1.866, 15.158], [0.601, 4.156, 14.234], [7.654, 8.384, 14.992], [2.363, 3.985, 12.084], [2.081, 0.054, 19.018], [5.283, 0.7, 15.147], [0.786, 2.42, 17.51], [5.429, 8.179, 20.01], [1.028, 3.309, 15.752], [3.227, 8.202, 17.971], [10.298, 0.091, 17.007], [6.903, 9.344, 19.15], [8.068, 8.092, 19.498], [2.186, 4.439, 16.621], [3.937, 1.846, 13.139], [6.827, 4.402, 17.616], [9.201, 7.917, 16.804], [7.312, 2.092, 14.191], [5.248, 4.761, 14.45], [4.9, 2.998, 19.66], [4.974, 8.456, 14.399], [7.331, 5.282, 16.207], [5.968, 5.592, 18.791], [2.496, 6.663, 17.379], [3.565, 0.363, 21.173]]}, "structure_after_r2SCAN": {"cell_angstrom": [10.5, 10.5, 30.0], "elements": "O O O O O O O O O Si O O Si Si O Si Si Si O O O O O O O Si O O O O O Si O O O O O O O O O O Si Si Si O Si O O O Si O O O Si Si O O Si Si Si O Si O Si Si O O Si O Si Si O Hf O O Hf Hf Hf O O Hf Hf O O O O Hf O O O O Hf Hf Hf Hf Hf O O O O Hf Hf O O O Hf O Hf O O O Hf Hf O O Hf O O Hf O Hf O O O Hf Hf O O O O O O Hf O O O O O O O O O O O O Ba O Ba O O W O O W O O O W Ba O Ba O O O O W O", "tags": "011011101101010001010010001001110010000111001101111111010001000001001111211122121221111211221111112221122222122211212222221212211111221222121111111111111111111111111111", "positions_angstrom": [[2.528, 2.356, 7.683], [2.484, 8.194, 10.869], [6.446, 0.049, 10.212], [9.384, 2.866, 5.41], [1.087, 2.284, 10.04], [0.954, 6.23, 11.418], [6.911, 9.14, 12.574], [5.701, 1.542, 8.068], [4.266, 1.523, 10.413], [2.5, 8.66, 9.326], [9.777, 0.232, 5.68], [10.163, 8.065, 9.996], [1.121, 2.605, 8.457], [5.964, 9.477, 11.326], [4.651, 5.591, 5.14], [5.046, 5.304, 8.295], [5.757, 1.38, 6.455], [10.36, 9.579, 9.467], [10.267, 6.33, 7.496], [8.639, 4.515, 13.285], [6.161, 8.542, 7.798], [0.676, 4.146, 8.3], [1.607, 8.013, 13.5], [8.3, 8.687, 6.128], [2.06, 7.514, 8.281], [2.782, 2.344, 6.064], [4.518, 9.928, 11.929], [6.246, 7.569, 5.355], [6.214, 5.723, 7.263], [8.996, 6.822, 11.94], [1.426, 9.846, 9.089], [10.033, 6.65, 10.73], [2.756, 3.814, 5.376], [6.211, 10.37, 5.981], [6.72, 2.515, 10.455], [10.495, 1.789, 7.615], [9.468, 9.701, 8.134], [2.093, 6.323, 5.971], [4.251, 1.66, 5.842], [3.98, 9.188, 8.975], [10.13, 0.127, 10.677], [5.942, 8.118, 10.465], [6.706, 8.83, 6.301], [8.045, 3.649, 5.997], [2.047, 7.275, 12.125], [5.008, 4.096, 11.926], [3.29, 5.213, 5.959], [6.889, 6.461, 13.342], [2.137, 0.756, 11.778], [4.606, 6.669, 9.01], [3.791, 0.893, 11.892], [5.42, 4.201, 9.326], [3.23, 6.328, 12.73], [7.261, 5.043, 11.095], [1.117, 7.121, 7.01], [6.083, 3.978, 10.791], [1.428, 1.684, 5.416], [7.371, 4.934, 5.168], [9.78, 4.975, 8.262], [0.665, 1.238, 11.262], [6.162, 5.963, 5.657], [6.855, 2.518, 6.02], [9.676, 9.382, 6.564], [8.59, 4.231, 7.436], [10.389, 1.69, 5.984], [5.227, 8.141, 9.026], [3.717, 4.89, 7.489], [0.492, 8.458, 6.318], [7.952, 5.671, 12.405], [9.495, 5.461, 9.772], [5.756, 1.432, 9.708], [6.705, 8.036, 13.797], [4.492, 7.608, 24.67], [2.462, -0.272, 16.954], [1.027, -1.187, 21.021], [3.134, 8.938, 15.752], [2.743, 1.207, 24.24], [2.743, 6.456, 24.237], [9.273, 2.739, 13.971], [7.995, 5.167, 24.606], [7.91, 1.219, 17.141], [4.492, 3.792, 23.139], [6.243, 6.455, 24.238], [6.246, -1.276, 19.046], [8.332, 1.137, 20.675], [3.083, 1.717, 19.814], [10.691, 1.031, 19.71], [0.996, 9.042, 23.139], [9.002, -1.018, 18.723], [10.127, 1.968, 15.768], [0.991, 2.358, 24.663], [6.242, 7.922, 22.85], [2.641, -0.028, 20.51], [6.487, 0.146, 20.517], [6.324, 4.867, 20.439], [4.504, 8.008, 19.398], [4.385, 2.329, 18.399], [7.888, 9.105, 21.035], [0.994, 5.168, 24.606], [4.494, -0.082, 24.612], [2.744, 2.671, 22.848], [3.364, 7.32, 14.612], [9.914, 0.899, 17.64], [9.745, 7.926, 22.846], [2.745, -0.055, 22.658], [9.746, 5.197, 22.652], [9.743, 1.205, 24.232], [0.994, 7.609, 24.664], [9.689, -0.482, 20.572], [7.99, 2.356, 24.659], [6.24, -0.057, 22.652], [7.994, -0.084, 24.603], [9.673, 2.817, 20.419], [2.773, 4.848, 20.316], [6.243, 5.194, 22.654], [5.829, 2.857, 16.799], [6.241, 1.206, 24.233], [9.742, 2.674, 22.845], [9.748, -0.054, 22.65], [0.992, 3.791, 23.138], [2.746, 5.193, 22.654], [7.993, 9.04, 23.137], [7.886, 7.231, 17.469], [4.493, 2.359, 24.665], [9.278, 2.881, 18.48], [7.992, 3.791, 23.137], [4.493, 9.041, 23.143], [0.952, 3.767, 20.924], [4.077, 0.864, 17.142], [4.177, 5.646, 15.533], [4.573, 4.02, 21.015], [1.833, 5.407, 18.535], [2.746, 7.92, 22.846], [9.744, 6.458, 24.234], [1.878, 6.448, 16.105], [4.493, 5.166, 24.609], [0.993, -0.083, 24.609], [6.24, 2.672, 22.843], [3.54, 6.655, 20.425], [7.994, 7.607, 24.663], [8.016, 3.9, 21.015], [10.393, 2.038, 12.419], [4.066, 4.378, 18.604], [2.263, 1.09, 15.083], [0.964, 3.614, 14.419], [7.702, 8.575, 14.903], [2.529, 3.896, 12.086], [2.939, -1.129, 18.824], [5.843, 0.253, 15.138], [1.342, 1.746, 17.497], [6.297, 6.811, 19.817], [1.508, 2.511, 15.758], [4.075, 6.946, 17.759], [10.928, -0.607, 16.87], [7.86, 7.874, 19.081], [9.056, 6.937, 19.916], [2.8, 3.655, 16.462], [4.197, 1.76, 13.16], [7.566, 3.062, 17.369], [9.974, 7.822, 15.667], [7.623, 1.884, 14.065], [5.775, 3.94, 14.306], [5.904, 1.691, 19.457], [5.143, 8.141, 14.218], [8.23, 3.92, 16.004], [7.005, 4.28, 18.639], [3.071, 5.53, 17.138], [4.468, -0.948, 20.948]]}, "run_times": ["melt and quench of 2 cells with the learned potential PET-MAD, 64 runs (168 atoms): 2,217 to 6,016 s each on 4 vCPUs (AMD EPYC, Intel Xeon).", "r²SCAN relaxation, 128 runs (168 atoms): 144 to 1,282 s each on 16 vCPUs (AMD EPYC, Intel Xeon).", "HSE06 single point, 4 runs (168 atoms): 447 to 1,241 s each on 16 vCPUs (AMD EPYC, Intel Xeon)."]}